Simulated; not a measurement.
{"formula": "AuIrS2", "space_group": "C2/c", "property": "relaxed structure and formation energy", "method": {"name": "r²SCAN", "program": "dft", "known_error": "On compounds other than oxides and halides in our tests, it missed measured formation enthalpies by 0.06 eV per atom and volumes by 1.6% on average. Its competing phases and elements may have used any of our builds. Put on one zero, their energies agreed within 0.13 meV per atom in nine of ten, but about one magnetic run in fifty ended in another state."}, "notes": ["A learned potential took the relaxation's first steps, and DFT finished it. No distortion of lower symmetry was looked for, except any that an order of spins or orbitals brings, so the crystal may be unstable against one.", "The values with spin–orbit coupling rest on a further run, with no atom moved. All the others leave it out.", "The hull is built from a list of measured and predicted phases of these elements, in the same method. Most of those were relaxed by a learned potential and then loosely by DFT, which in a few left the potential's cell as it was.", "In our tests the cohesive energies of 22 transition metals missed by 0.4 eV per atom on average, and a compound carries its elements' errors in proportion.", "The formation energy is relative to fcc Au, fcc Ir and orthorhombic S₈."], "structure": {"cell": {"a": 14.02, "b": 3.579, "c": 6.227, "beta": 107.12}, "sites": [["Au", "4a", 0, 0, 0], ["Ir", "4c", 0.25, 0.25, 0], ["S", "8f", 0.1629, 0.2378, 0.611]], "relaxed_in": "r²SCAN", "before_relaxation": {"source": "a calculated one from the Alexandria database", "space_group": "C2/c", "cell": {"a": 14.105, "b": 3.611, "c": 6.281, "beta": 107.07}, "sites": [["Au", "4a", 0, 0, 0], ["Ir", "4c", 0.25, 0.25, 0], ["S", "8f", 0.164, 0.2376, 0.612]]}}, "values": {"formation_energy_eV_per_atom": -0.358, "energy_above_hull_meV_per_atom": 80, "cohesive_energy_eV_per_atom": 4.47, "band_gap_eV": 0.76, "gap_is_direct": false, "least_direct_gap_eV": 0.94, "density_g_per_cm3": 10.08, "volume_Å3_per_atom": 18.66, "magnetic_order": "none", "formation_energy_with_spin_orbit_eV_per_atom": -0.351, "band_gap_with_spin_orbit_eV": 0.79, "least_direct_gap_with_spin_orbit_eV": 0.93, "dimensions_of_bonding": 3, "is_polar": false, "nearest_neighbours_Å": {"Au–S": 2.34, "Ir–S": 2.35}, "neighbours": {"Au": "2 S at 2.34 Å (180° apart) [2 more S at 3.49 Å]", "Ir": "6 S (2 at 2.35, 2 at 2.37 and 2 at 2.41 Å) [IrS₆ octahedron, angles 81 to 99°]", "S": "1 Au at 2.34 Å and 3 Ir (1 at 2.35, 1 at 2.37 and 1 at 2.41 Å)"}, "shortest_distances_of_other_pairs_Å": {"Au–Au": 3.11, "Ir–Ir": 3.58, "Au–Ir": 3.62}, "lowest_mixture_of_other_formulas": [{"formula": "IrS2", "space_group": "Pnma", "share_of_atoms": 0.75, "formation_energy_eV_per_atom": -0.52, "structure_is_from": "the Materials Project"}, {"formula": "Au", "share_of_atoms": 0.25}], "energy_above_that_mixture_meV_per_atom": 32}, "notes_on_the_results": {"notes": ["Through its 6 S, Ir shares edges with 6 Ir. That count leaves out Au.", "The crystal lies 80 meV per atom above another structure of this formula, one from OQMD in space group R-3m. That structure has a formation energy of −0.438 eV per atom and 19.2 Å³ per atom, and is listed with 4 atoms in its primitive cell. On its own mesh of k-points, that structure's gap is 1.4 eV in r²SCAN.", "No moments survive from a start with parallel spins.", "The band gap is indirect, from a point near k = (0, 0.48, 0) to a point near k = (0.14, 0, −0.35). The least direct gap lies at a point near k = (0, 0.46, 0). Here k is in the reciprocal axes of the conventional cell.", "At its size, the gap in r²SCAN is typically 20 to 40% too narrow, by our tests, and can be under half the real one."]}, "run_times": {"relaxation_and_ground_state": ["The learned potential PET-MAD, first guess at the structure, which DFT may not use (8 atoms): 14 s on 4 vCPUs (AMD EPYC).", "r²SCAN single point, 3 runs (8 atoms): from 10 s (80 k-points) to 22 s (288 k-points) on 4 vCPUs (Intel Xeon), summing to 44 s.", "r²SCAN relaxation (8 atoms, 135 k-points, 4 steps): 8 s on 16 vCPUs (Intel Xeon).", "r²SCAN single point with band energies (8 atoms, 160 k-points, bands at 242 k-points): 6 s on 16 vCPUs (Intel Xeon).", "r²SCAN single point with band energies, 2 runs (8 atoms, 160 k-points): 9 s (bands at 29 k-points) and 20 s (bands at 25 k-points) on 4 vCPUs (Intel Xeon).", "r²SCAN+SOC single point with band energies (8 atoms, 80 k-points, bands at 13 k-points): 8 s on 16 vCPUs (Intel Xeon).", "Together these used 12 vCPU-minutes."]}}